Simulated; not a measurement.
{"formula": "Ba2MnTaO6", "space_group": "I4/mmm", "property": "magnetocrystalline anisotropy and orbital moments", "method": {"name": "r²SCAN with spin–orbit coupling, in the projected form, by second variation", "program": "dft", "known_error": "Our tests hardly cover such a crystal, and so don't give its error. r²SCAN has no unique form for spins that can tilt. On 60 random magnets with small cells, in the DFT code but with older PAW data and coarser k-meshes, the spin–orbit part in its multicollinear form, which we trust less, differed from the projected form's by a median of 21%, and had the other sign for 6. In the projected form, second variation came within 10% of self-consistent runs for 56 of the 58 of those that had both."}, "notes": ["These values belong to the calculated collinear order, which may well not be the real one, and another order would have others.", "With so heavy an element, second variation can be a third off a self-consistent result.", "None of the insulators with first-row d³ or high-spin d⁵ ions that we set against measurement had a measured anisotropy over 0.3 meV per magnetic atom. Where the calculated one was larger, PBE and r²SCAN have differed by as much as a factor of two or three.", "An element's sites are numbered as they come in the structure.", "The remaining notes are on the crystal's structure and ground state.", "In our tests on oxides, the gap in r²SCAN with a U missed measured ones by 0.5 eV on average, and was about as often too wide as too narrow.", "r²SCAN+U can choose the wrong magnetic order, or give one to a crystal that really has none.", "With a U, an order of the d orbitals can distort a crystal far more than it really does."], "caution": "Some of these results are doubtful; see the notes after them.", "structure": {"cell": {"a": 5.591, "c": 8.615}, "sites": [["Ba", "4d", 0, 0.5, 0.25], ["Mn", "2a", 0, 0, 0], ["Ta", "2b", 0, 0, 0.5], ["O", "4e", 0, 0, 0.2711], ["O", "8h", 0.2462, 0.2462, 0]], "relaxed_in": "r²SCAN+U (U = 1.7 eV on Mn)", "starting_structure": "a calculated one from the Materials Project"}, "values": {"anisotropy_constant_MJ_per_m3": 0.98, "anisotropy_energy_meV_per_magnetic_atom": 0.82, "easy_axis": "c", "hard_axis": "[110]", "direction_is_clear_of_the_known_error": null, "orbital_moments_μB": {"spins along c": {"Mn": -0.03}, "spins along [1 −1 0]": {"Mn": -0.004}}}, "ground_state": {"method": "r²SCAN+U", "program": "dft", "energy_above_hull_meV_per_atom": 2, "magnetic_order": "antiferromagnetic"}, "notes_on_the_results": {"notes": ["In the calculated order, spins are opposed in all of the Mn–Mn pairs at 5.59 Å and in half at 5.85 Å. The real crystal's pattern can be another.", "These values may be far off, even in sign, since it is an insulator whose Mn has 4 of one spin's d orbitals, and none of the other's, over 80% full.", "Spin–orbit coupling is added to the collinear state by second variation. In r²SCAN the spin moments within atomic spheres are Mn ±3.27, O1 ±0.06 μB. This calculation leaves out the U, so its moments and gap differ from the ground state's. Without spin–orbit coupling, and on a rough k-mesh, the gap is about 0.8 eV.", "The easiest direction comes out as c. Spins along [1 −1 0] cost 0.82 meV per magnetic atom more, and along [110], the hardest, 1.04. The barrier between the first two is K = 0.98 MJ/m³.", "In meV per magnetic atom, the energy along [1 −1 0] less that along c is made of +0.80 from spin–orbit coupling in second variation and +0.02 from the dipolar fields between the atoms (without a sample's shape). Half the change in each element's spin–orbit energy is Ba +0.00, Mn +0.85, Ta +0.00, O −0.04. That splits what two elements cause together equally between them, and would add up to the first part if second order were exact.", "Orbital moments are means over a site's atoms, projected on orthogonalised (Löwdin) atomic orbitals, in second variation, and positive where parallel to the atom's spin.", "The dipolar part is summed over the spin density of the run without spin–orbit coupling. It leaves out each atom's field on itself, taking an atom to be all the points that lie nearest to it. With touching spheres as the atoms, it would be +0.04 meV per magnetic atom, in place of +0.02.", "In its projected form, r²SCAN sees the spin density only along the direction that is being tested, so a tilt of the spins away from that direction has no exchange field.", "The finest k-mesh has 480 points, with a smearing of 0.05 eV. The directions are compared by their free energies at that smearing. The PAW data and the cutoff, of 594 eV, are the defaults of the DFT code.", "The anisotropy is for 0 K, and includes the dipolar energy. We haven't tested the orbital moments against measurements. The anisotropy belongs to the distorted crystal, and can be quite different in space group Fm-3m, with which the relaxation began.", "The remaining notes are on the crystal's structure and ground state.", "The crystal's relaxation began in space group Fm-3m with 10 atoms in the primitive cell, and didn't keep that symmetry.", "In rougher runs, whose k-points may differ, another magnetic order lies only 1.8 meV per Mn above the one that is given, and has a gap in r²SCAN+U that is about 0.9 eV wider."]}, "run_times": {"this_property": ["r²SCAN single point, 2 runs (20 atoms, spin-polarised): 20 s (32 k-points) and 25 s (60 k-points) on 8 vCPUs (Intel Xeon).", "NumPy and SciPy, dipolar sum over the spin density: 8 s on 8 vCPUs (Intel Xeon).", "r²SCAN single point with force-theorem magnetic anisotropy, continued from the converged state (20 atoms, 60 k-points, 480-point k-mesh for the non-self-consistent bands, spin-polarised): 9.2 min on 8 vCPUs (Intel Xeon).", "Together these used 81 vCPU-minutes."]}}